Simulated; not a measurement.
{"formula": "ScNpO4", "space_group": "Cmmm", "property": "effective masses", "method": {"name": "r²SCAN without spin–orbit coupling or phonons, as the bare bands' conductivity masses, averaged over each edge's carriers at 300 K", "program": "The DFT code and BoltzTraP2 26.3.1"}, "notes": ["A carrier's mass is the harmonic mean over directions.", "The distance to the next band is the least at one k-point, among the states within 0.1 eV of the edge.", "The masses are averaged over magnetic domains.", "The moments are held in their order, which a real crystal may have lost at 300 K. Another order, even of nearly the same energy, can halve or double a heavy mass.", "Values are capped at 50 mₑ. A heavier mass is only rough, and the interpolation's noise can make it far too light.", "In reality an actinide's 5f bands are much changed by spin–orbit coupling and by correlation, which are left out, so the figures for any edge that is made of them are only a rough guide.", "The remaining notes are on the crystal's structure and ground state.", "A partly filled 5f shell has several states in r²SCAN, and a calculation can end in one that is up to 0.1 eV per atom above the lowest, with another gap and another ranking of the magnetic orders.", "The ground state's moments on neptunium are the spins alone, without the orbital moments that spin–orbit coupling brings. The real moments on neptunium, and their order, may be quite different, or they may vanish.", "r²SCAN puts the filled 5f levels of neptunium too high and the empty ones too low, so the real gap may be much wider than r²SCAN's, as it was by 1.5 to 2 eV in our tests of three dioxides.", "With spin–orbit coupling a gap in r²SCAN is usually too narrow, so it needn't be nearer the real one than the gap without.", "r²SCAN can choose the wrong magnetic order, or give one to a crystal that really has none."], "caution": "Some of these results are doubtful; see the notes after them.", "values": {"electron_mass_mₑ": 27, "electron_masses_by_direction_mₑ": {"along c": 10, "along a": "over 50", "along b": "over 50"}, "electron_density_of_states_mass_mₑ": 21, "effective_density_of_conduction_states_at_300_K_per_cm3": 2.5e+21, "distance_to_the_next_conduction_band_of_its_spin_eV": 0.06, "hole_mass_mₑ": 12, "hole_masses_by_direction_mₑ": {"along c": 4.2, "along b": "over 50", "along a": "over 50"}, "hole_density_of_states_mass_mₑ": 23, "effective_density_of_valence_states_at_300_K_per_cm3": 2.8e+21, "distance_to_the_next_valence_band_of_its_spin_eV": 0.54}, "structure": {"cell": {"a": 6.733, "b": 6.845, "c": 3.452}, "sites": [["Sc", "2a", 0, 0, 0], ["Np", "2c", 0.5, 0, 0.5], ["O", "4h", 0.1952, 0, 0.5], ["O", "4i", 0, 0.3031, 0]], "relaxed_in": "r²SCAN", "starting_structure": "a calculated one from the Alexandria database"}, "ground_state": {"method": "r²SCAN", "program": "dft", "energy_above_hull_meV_per_atom": 45, "magnetic_order": "antiferromagnetic"}, "notes_on_the_results": {"notes": ["Electrons: 10.1 mₑ along c, 130 along a and 280 along b, with a harmonic mean of 27.1. Their density-of-states mass, with all bands and valleys, is 21.4 mₑ. At the edge's own wavevector, the next band of its spin lies 0.07 eV higher. Among the states within 0.1 eV of the edge, that vertical distance falls to about 0.06 eV.", "Holes: 4.23 mₑ along c, 160 along b and 160 along a, with a harmonic mean of 12.0. Their density-of-states mass, with all bands and valleys, is 22.9 mₑ. At the edge's own wavevector, the next band of its spin lies 0.67 eV lower. Among the states within 0.1 eV of the edge, that vertical distance falls to about 0.54 eV.", "HSE06 puts a band edge in another valley, so the masses may differ from these.", "The gap of these bands, 1.02 eV, is well under HSE06's, 3.19, so their edges may be other states than the real ones, or have other shapes.", "The magnetic cell is twice as large as the crystal's primitive cell. That folds the bands, so the next band can be the same one, brought from another wavevector.", "The remaining notes are on the crystal's structure and ground state.", "In its magnetic order, a distortion strains the crystal by up to 1.0% and shifts atoms by up to 0.05 Å, which is averaged out in the structure that is given."], "on_the_method": {"known_error": "We have no test on magnets or on bands as narrow as its electrons' and holes', whose masses depend strongly on the functional, and whose real carriers often hop as small polarons."}}, "run_times": {"this_property": ["r²SCAN single point with band energies, 6 runs (12 atoms, 224 k-points, spin-polarised): from 33 s (bands at 1 k-point) to 50 s (bands at 320 k-points) on 16 vCPUs (Intel Xeon), summing to 4.3 min.", "BoltzTraP2, band interpolation and Boltzmann transport (12 atoms, 8 bands, 577 irreducible k-points): 9 s on 4 vCPUs (Intel Xeon).", "Together these used 69 vCPU-minutes."]}}